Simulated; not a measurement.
{"formula": "Dy2Co7B3", "space_group": "P6/mmm", "property": "surface energy and work function", "of": {"face": "(1 0 -1 0)", "terminations": ["Dy4Co4, with CoB3 at 1.45 Å beneath it as cut", "CoB3, with 8 Co at 0.73 Å beneath it as cut"]}, "method": {"name": "r²SCAN on a slab", "program": "our DFT code", "known_error": "In our r²SCAN tests on four faces of Fe and Ni, work functions were 0.25 to 1.0 eV too low, and Fe's mean surface energy matched measurement; other magnets' are untested."}, "notes": ["The slab was started in the crystal's magnetic order, and no other was tried at the face.", "The surface stress is rough: in our test on one face of a metal, it went from 0.8 to 1.9 N/m with the mesh and the thickness.", "The moments are sizes, for each element's outermost atoms, however deep those lie. Each is within a sphere whose radius is about 0.4 of its atom's shortest bond, so a change in that bond at the face changes the value by that alone.", "The cut breaks 30.1 Dy–Co (2.87 to 3.17 Å), 17.4 Co–Co (2.41 to 2.90 Å), 14.2 Dy–B (2.90 Å) and 9.5 Co–B (2.04 to 2.07 Å) bonds per nm², for the two new faces together.", "The slab's two sides differ, so its energy and stress are their means, and any pair of numbers is in the order of the terminations.", "The slab is bare and stoichiometric. A learned potential (PET-OMat) chose its cut and starting positions, from which r²SCAN relaxed it, with its middle held. A reconstruction may have been missed, and no other thickness was tried.", "The remaining notes are on the crystal's structure and ground state.", "Dy is calculated as trivalent, with its 4f electrons held in the core, so their moment and levels are left out. Its PAW file is pslibrary's, regenerated with an added f projector that was set by agreement with VASP.", "r²SCAN puts the magnetic metals Cr, Fe and Co too low in energy beside many of their compounds, so one that has been made can seem unstable, most of all where that element is among its competing phases.", "r²SCAN can give a metal moments that are too large, or that the real one lacks, and can choose the wrong order."], "caution": "Some of these results are doubtful; see the notes after them.", "structure": {"cell": {"a": 5.02, "c": 12.584}, "sites": [["Dy", "1a", 0, 0, 0], ["Dy", "1b", 0, 0, 0.5], ["Dy", "2e", 0, 0, 0.2638], ["Co", "2c", "1/3", "2/3", 0], ["Co", "6i", 0.5, 0, 0.1534], ["Co", "6i", 0.5, 0, 0.3851], ["B", "2d", "1/3", "2/3", 0.5], ["B", "4h", "1/3", "2/3", 0.2706]], "relaxed_in": "r²SCAN", "starting_structure": "a measured one from the Crystallography Open Database", "slab": {"atoms": 72, "thickness_A": 13.0, "surface_cell": {"a": 5.02, "b": 12.58, "gamma": 90.0}}}, "values": {"mean_surface_energy_J_per_m2": 2.41, "work_function_eV": [3.76, 5.06], "mean_tensile_surface_stress_averaged_over_directions_N_per_m": 1.3, "outer_atoms_move_out_from_slab_middle_A": [{"Dy": {"least": -0.22, "greatest": -0.07}, "Co": {"least": -0.08, "greatest": 0.05}}, {"Co": -0.26, "B": {"least": -0.4, "greatest": -0.2}}], "moment_within_spheres_of_topmost_atoms_μB": [{"Co": {"least": 0.97, "greatest": 1.55}}, {"Co": 2.15}], "their_moment_within_spheres_in_the_crystal_μB": [{"Co": {"least": 0.21, "greatest": 1.35}}, {"Co": 1.95}]}, "ground_state": {"method": "r²SCAN", "program": "our DFT code", "energy_above_hull_meV_per_atom": 33, "magnetic_order_without_4f_moments": "ferromagnetic"}, "notes_on_the_results": {"notes": ["Those differ slightly, which adds to the error of any difference between the runs, and can by itself fail a check."]}, "run_times": {"this_property": ["The learned potential PET-OMat, first guess at the structure, which DFT may not use (24 atoms): 11 s on 4 vCPUs (AMD EPYC).", "The learned potential PET-OMat, screening and relaxations of candidate slabs, 3 runs (at most 96 atoms): from 43 s (1 face) to 1.8 min (5 faces) on 16 vCPUs, summing to 3.5 min.", "Our DFT code, r²SCAN relaxation in a fixed cell, 4 runs (spin-polarised, cell with vacuum): from 55 s (24 atoms, 64 k-points, 5 steps) to 32 min (72 atoms, 24 k-points, 8 steps) on 16 vCPUs, summing to 63 min.", "Our DFT code, r²SCAN single point, 6 runs (spin-polarised): from 22 s (24 atoms, 121 k-points, cell with vacuum) to 30 min (72 atoms, 44 k-points, cell with vacuum) on 16 vCPUs, summing to 69 min.", "Our DFT code, r²SCAN single point (24 atoms, 726 k-points, spin-polarised): 3.1 min on 16 vCPUs (Intel Xeon).", "Together these used 37 vCPU-hours.", "These runs were for 4 cuts of its faces together."]}}